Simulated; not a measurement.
{"formula": "Sr6MgCu2", "space_group": "Immm", "property": "electric field gradients and quadrupole couplings", "method": {"name": "r²SCAN", "program": "dft", "known_error": "In our tests on 74 crystals, none a known magnet or with a U, 83 quadrupole couplings lay typically 10% from the measured ones, but small ones can be far off, and in four salts with nearly degenerate d orbitals Fe's Mössbauer splittings were mostly 1.6 to 3 times too large."}, "notes": ["The gradients are for atoms at rest. Vzz is the tensor's principal value of largest size. A coupling is the size of eQVzz/h, for the isotope's tabulated quadrupole moment Q (Stone, IAEA, INDC(NDS)-0833, 2021). A site's number counts its element's sites in the structure's order.", "The gradients are those of the magnetic state, whose order, uneven filling of the orbitals or slight distortion can give a site a gradient or an asymmetry that the structure's symmetry forbids. Where it makes a site's atoms differ, the largest is given. An NQR line leaves out the hyperfine field of that order, which would split it.", "The remaining notes are on the crystal's structure and ground state.", "r²SCAN can give a metal moments that are too large, or that the real one lacks, and can choose the wrong order."], "caution": "Some of these results are doubtful; see the notes after them.", "structure": {"cell": {"a": 10.582, "b": 11.146, "c": 11.698}, "sites": [["Sr", "8l", 0, 0.1912, 0.2414], ["Sr", "8m", 0.3189, 0, 0.3335], ["Sr", "8n", 0.2887, 0.1785, 0], ["Mg", "2a", 0, 0, 0], ["Mg", "2c", 0.5, 0.5, 0], ["Cu", "4g", 0, 0.3143, 0], ["Cu", "4j", 0.5, 0, 0.106]], "relaxed_in": "r²SCAN", "starting_structure": "a calculated one from the Alexandria database"}, "values": {"sites": {"Sr1": {"Vzz_1e21_V_per_m2": 2.49, "asymmetry": 0.93, "isotope": "87Sr", "quadrupole_coupling_size_MHz": 18.4, "highest_NQR_line_MHz": 2.83}, "Sr2": {"Vzz_1e21_V_per_m2": -0.91, "asymmetry": 0.74, "isotope": "87Sr", "quadrupole_coupling_size_MHz": 6.7, "highest_NQR_line_MHz": 1.07}, "Sr3": {"Vzz_1e21_V_per_m2": -3.78, "asymmetry": 0.43, "isotope": "87Sr", "quadrupole_coupling_size_MHz": 27.9, "highest_NQR_line_MHz": 4.57}, "Mg1": {"Vzz_1e21_V_per_m2": -0.26, "asymmetry": 0.05, "isotope": "25Mg", "quadrupole_coupling_size_MHz": 1.23, "highest_NQR_line_MHz": 0.369}, "Mg2": {"Vzz_1e21_V_per_m2": -0.19, "asymmetry": 0.79, "isotope": "25Mg", "quadrupole_coupling_size_MHz": 0.928, "highest_NQR_line_MHz": 0.254}, "Cu1": {"Vzz_1e21_V_per_m2": 2.12, "asymmetry": 0.42, "Vzz_axis": "along c", "isotope": "63Cu", "quadrupole_coupling_size_MHz": 11.3, "highest_NQR_line_MHz": 5.79}, "Cu2": {"Vzz_1e21_V_per_m2": 2.53, "asymmetry": 0.26, "Vzz_axis": "along a", "isotope": "63Cu", "quadrupole_coupling_size_MHz": 13.5, "highest_NQR_line_MHz": 6.82}}}, "ground_state": {"method": "r²SCAN", "program": "dft", "energy_above_hull_meV_per_atom": 59, "magnetic_order": "ferromagnetic", "kind_of_order_is_decided_in_this_method": false}, "notes_on_the_results": {"notes": ["By Löwdin's projections, Cu1's d orbitals hold 9.80 electrons, and dxy + dx²−y² − (dxz + dyz)/2 − dz² is +0.01, with z along the axis of Vzz; Cu2's d orbitals hold 9.80 electrons, and dxy + dx²−y² − (dxz + dyz)/2 − dz² is 0.00, with z along the axis of Vzz. These counts move charge from anions to cations, so they compare only between sites with like neighbours, and to about 0.03 electron. A positive imbalance makes Vzz more positive, but uneven p orbitals, which aren't counted, often outweigh it.", "At Sr1, Sr2, Sr3, Mg1 and Mg2, a coarser mesh of k-points may change the gradient by up to a quarter, or by 0.04 × 10²¹ V/m² where it is small.", "Where the asymmetry is near 1, Vzz's sign and axis say little.", "The remaining notes are on the crystal's structure and ground state.", "The magnetic order is undecided, since no order with opposed spins was tried."]}, "run_times": {"this_property": ["r²SCAN single point with electric field gradients, with its SCF unconverged, 2 runs (18 atoms, 288 k-points, spin-polarised): 9.3 to 17 min each on 16 vCPUs (AMD EPYC).", "r²SCAN single point with electric field gradients (18 atoms, 288 k-points, spin-polarised): 13 min on 32 vCPUs (AMD EPYC).", "r²SCAN single point with electric field gradients (18 atoms, 5×5×5 k-mesh, spin-polarised): 12 min on 16 vCPUs (AMD EPYC).", "r²SCAN single point (18 atoms, 5×5×5 k-mesh, spin-polarised): 11 min on 16 vCPUs (AMD EPYC).", "Together these used 20 vCPU-hours."]}}